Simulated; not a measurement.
{"reaction": "TaH(OMe)4 → Ta(OMe)3 + MeOH", "what": "Reductive elimination of H–OMe from hydridotetramethoxotantalum, in the gas", "ligands": {"OMe": "methoxo"}, "about": "Each species is calculated as one uncharged molecule in vacuum, in its lowest form found, whatever its form in a real solid, liquid or vapour. Molecules are chosen to fill series, and some have never been made.", "series": ["Reductive elimination of H–X from TaHX4, in the gas"], "method": {"program": "The DFT code, in Gaussian basis sets, with all electrons and scalar relativity (X2C).", "structures": "Shapes, conformers and spins were searched with the learned potential OrbMol-v2. The lowest few of each spin were then relaxed in PBE0-D3(BJ), which also gave the harmonic vibrations. That used x2c-TZVPPall on C and H, and the energies' basis on other atoms.", "energies": "Single points on those structures, each with a search for lower electronic states, in x2c-TZVPPall (quadruple zeta from K on) with added diffuse functions, and with no counterpoise correction. Open shells are unrestricted, and so is a singlet where that lowers it. Each species has the spin that is lowest in ωB97M-V, which is the main method. ωB97M(2) is a double hybrid. Its second-order term can fail badly for a partly filled d shell, above all in the first row.", "CCSD(T)": "On restricted Hartree–Fock orbitals, in x2c-TZVPPall, plus MP2's change on going to x2c-QZVPPall with added diffuse functions. Hf to Hg instead have cc-pwCVTZ-PP and cc-pwCVQZ-PP, with core potentials. The valence is correlated, with any shells just under it, and the rest is frozen. It isn't extrapolated to a complete basis.", "thermal_terms": "An ideal gas at 1 bar, of rigid rotors with PBE0-D3(BJ)'s unscaled harmonic vibrations. The entropy of modes under about 100 cm⁻¹ is damped by Grimme's formula. Only one conformer counts, so entropies and free energies of floppy molecules are rough. All the methods share these terms, and the spin–orbit shift.", "charges_and_bond_orders": "Intrinsic charges and spin populations come from the DFT code's own form of intrinsic atomic orbitals, and bond orders are Wiberg–Mayer indices in similar orbitals.", "spin_orbit_coupling": "Its shift is that of self-consistent two-component PBE0, in a triple-zeta basis with spin–orbit core potentials on heavy atoms. A light degenerate radical has its first-order lowering instead, and a free F, Cl or Br atom has its hydride's shift plus that lowering (an atom's from the DFT code's built-in PBE atom)."}, "check_against_measurements": "This reaction counts as unchecked, as the check had too few cases like it. On 16 measured enthalpies of reductive elimination (of H2, CH4, SiH4 or a halogen, mostly from groups 13 and 14), ωB97M-V is off by a mean of 11 kJ/mol (3.7%), and passes the marks that were set beforehand.", "check_of_the_search": "Of 139 random reactions that were searched again, with 2.5 times the effort and other random starts, 0 of 263 species and 2 of 32 saddles came out over 4 kJ/mol lower. The largest fall in a barrier was 41 kJ/mol (13%). The reaction enthalpies moved by a mean of 0.1 kJ/mol (0.04%). That leaves out 1 whose repeat hadn't ended.", "products_less_reactants": {"enthalpy_at_298_K_kJ_per_mol": {"ωB97M-V": 239.2, "PBE0-D3(BJ)": 249.8, "r²SCAN-D4": 274.1, "ωB97M(2)": 244.6, "CCSD(T)": 241.3}, "agreement": "The 5 values agree on its sign. They span 35 kJ/mol, or 15% of ωB97M-V's.", "its_parts_kJ_per_mol": {"ωB97M-V electronic energy": 233.4, "spin–orbit shift": -1.5, "PBE0-D3(BJ) zero-point energy": 3.4, "heating to 298 K": 3.9}, "PBE0-D3(BJ)_entropy_at_298_K_J_per_mol_K": 193, "ωB97M-V_Gibbs_energy_at_1_bar_kJ_per_mol": {"298 K": 182, "500 K": 143, "700 K": 106}, "D3(BJ)_dispersion's_part_of_PBE0's_value_kJ_per_mol": 13.4}, "barrier": {"path": "One step, in the reactant's spin, in which a hydrogen moves from the centre to the ligand, which leaves. No other mechanism was searched, and one may be faster.", "search": "It's the lowest found in 40 tries with the learned potential OrbMol-v2, refined in PBE0-D3(BJ). Only the potential's own saddle, which lies close by, was followed downhill to both sides.", "check_against_measurements": "This reaction counts as unchecked, as the check had too few cases like it. A check on 9 measured activation energies (of β-hydride elimination from alkyls of B, Al and Ga, and of the decay of SiH4, Si2H6 and GeH4) missed its marks, as only 5 gave a saddle in PBE0. With ωB97M-V added for such saddles, 9 of the same cases give one, and ωB97M-V is off by a mean of 10 kJ/mol (6.3%), and most on Si2H6, whose saddle lies under its products. Its changes between like molecules are 83% off, and too few are clear for a verdict.", "notes": ["In enthalpy the saddle lies below the separate products, so parting those takes more than this barrier."], "from_the_separate_reactants_to_the_saddle_without_tunnelling": {"enthalpy_at_298_K_kJ_per_mol": {"ωB97M-V": 233.1, "PBE0-D3(BJ)": 229.5, "r²SCAN-D4": 231.8, "ωB97M(2)": 230.8, "CCSD(T)": 226.8}, "agreement": "The 5 values agree on its sign. They span 6 kJ/mol, or 3% of ωB97M-V's.", "its_parts_kJ_per_mol": {"ωB97M-V electronic energy": 237.2, "spin–orbit shift": -0.4, "PBE0-D3(BJ) zero-point energy": -3.8, "heating to 298 K": 0.1}, "PBE0-D3(BJ)_entropy_at_298_K_J_per_mol_K": 8, "ωB97M-V_Gibbs_energy_at_1_bar_kJ_per_mol": {"298 K": 231, "500 K": 229, "700 K": 229}, "D3(BJ)_dispersion's_part_of_PBE0's_value_kJ_per_mol": 0.2}, "saddle_in_PBE0-D3(BJ)": {"imaginary_wavenumber_cm⁻¹": 1138, "breaking": [{"bond": "Ta–H", "length_Å": 1.906, "order": 0.5}, {"bond": "Ta–O", "length_Å": 2.144, "order": 0.57}], "forming": [{"bond": "O–H", "length_Å": 1.194, "order": 0.41}], "moving_hydrogen's_intrinsic_charge_e": 0.19, "centre's_intrinsic_charge_e": 1.12, "atoms_Å": "Ta 0.000 0.000 0.000; H -0.685 -0.717 -1.628; C 0.947 -1.796 -2.462; O 0.039 -1.635 -1.386; H 1.907 -2.144 -2.081; H 0.549 -2.536 -3.159; H 1.104 -0.849 -2.986; C 3.063 0.534 -0.881; O 1.695 0.441 -0.680; H 3.364 -0.032 -1.768; H 3.610 0.140 -0.019; H 3.353 1.579 -1.026; C -0.821 3.005 0.678; O -0.549 1.644 0.656; H -0.997 3.329 1.707; H 0.019 3.574 0.268; H -1.713 3.221 0.085; C -1.449 -2.435 1.384; O -1.124 -1.151 0.962; H -1.157 -3.174 0.631; H -2.527 -2.506 1.547; H -0.941 -2.668 2.325"}}, "rates": {"method": "Transition-state theory for this one path, with no tunnelling or recrossing. It's capped where the step or its reverse would outrun the collisions of hard spheres 5 Å across. It's the forward rate alone, in the high-pressure limit, so a small molecule at a reactor's pressure can be far slower, and a surface far faster. The rates aren't checked against measurements, and an error of 10 kJ/mol changes one 8-fold at 300 °C. The methods share their entropies, whose error can be tenfold too, and isn't in the spread.", "200 °C": {"log10_of_the_rate_per_s": {"ωB97M-V": -12.3, "PBE0-D3(BJ)": -12.0, "r²SCAN-D4": -12.2, "ωB97M(2)": -12.1, "CCSD(T)": -11.7}, "spread_across_methods_in_powers_of_ten": 0.7, "in_ωB97M-V": {"set_by": "the saddle", "ΔH_kJ_per_mol": 232, "log10_of_the_prefactor_of_exp(−ΔH/RT)_per_s": 13.3}}, "300 °C": {"log10_of_the_rate_per_s": {"ωB97M-V": -7.8, "PBE0-D3(BJ)": -7.5, "r²SCAN-D4": -7.7, "ωB97M(2)": -7.6, "CCSD(T)": -7.2}, "spread_across_methods_in_powers_of_ten": 0.6, "in_ωB97M-V": {"set_by": "the saddle", "ΔH_kJ_per_mol": 232, "log10_of_the_prefactor_of_exp(−ΔH/RT)_per_s": 13.3}}, "400 °C": {"log10_of_the_rate_per_s": {"ωB97M-V": -4.6, "PBE0-D3(BJ)": -4.3, "r²SCAN-D4": -4.5, "ωB97M(2)": -4.4, "CCSD(T)": -4.1}, "spread_across_methods_in_powers_of_ten": 0.5, "in_ωB97M-V": {"set_by": "the saddle", "ΔH_kJ_per_mol": 231, "log10_of_the_prefactor_of_exp(−ΔH/RT)_per_s": 13.3}}}, "species": [{"species": "TaH(OMe)4", "name": "hydridotetramethoxotantalum", "formula": "C4H13O4Ta", "spin": "singlet", "starts_relaxed": {"by the learned potential": 32, "by DFT, until clearly higher": 2}, "in_PBE0-D3(BJ)": {"bonds_to_the_centre": [{"ligand": "H", "count": 1, "distances_Å": {"Ta–H": 1.778}, "bond_order": 0.8, "relaxed_force_constant_N_per_m": 183, "ligand's_intrinsic_charge_e": -0.3}, {"ligand": "OMe", "count": 3, "distances_Å": {"Ta–O": 1.901}, "bond_order": 0.94, "relaxed_force_constant_N_per_m": 371, "ligand's_intrinsic_charge_e": -0.35}, {"ligand": "OMe", "count": 1, "distances_Å": {"Ta–O": 1.879}, "bond_order": 1.0, "relaxed_force_constant_N_per_m": 422, "ligand's_intrinsic_charge_e": -0.3}], "angles_degrees": {"H–Ta–O": [80, 82, 118], "O–Ta–O": [93, 96, 124, 162]}, "centre's_charge_e": {"intrinsic": 1.66, "Bader": 2.83}, "dipole_moment_D": 1.57, "highest_filled_level_eV": -7.36, "orbital_gap_eV": 7.04, "zero_point_energy_kJ_per_mol": 459.1, "entropy_at_298_K_J_per_mol_K": 518, "strongest_harmonic_infrared_bands_[cm⁻¹,km/mol]": [[1146, 339], [1162, 191], [1193, 908], [1808, 273], [3016, 382]], "atoms_Å": "Ta 0.000 0.000 0.000; H -0.918 0.503 -1.438; C 0.225 -2.034 -2.410; O 0.399 -1.453 -1.159; H 1.190 -2.147 -2.914; H -0.226 -3.026 -2.309; H -0.426 -1.416 -3.035; C 3.061 -0.063 -0.144; O 1.815 0.519 0.118; H 3.681 0.644 -0.702; H 2.952 -0.980 -0.732; H 3.570 -0.302 0.793; C -1.467 2.759 0.529; O -0.702 1.609 0.671; H -2.266 2.772 1.277; H -0.843 3.645 0.673; H -1.917 2.803 -0.467; C -0.903 -2.493 1.536; O -0.863 -1.123 1.254; H -0.470 -3.077 0.719; H -1.941 -2.802 1.682; H -0.349 -2.704 2.455"}}, {"species": "Ta(OMe)3", "name": "trimethoxotantalum", "formula": "C3H9O3Ta", "spin": "singlet", "spins_tried": ["singlet", "triplet"], "starts_relaxed": {"by the learned potential": 66, "by DFT, until clearly higher": 2}, "in_PBE0-D3(BJ)": {"bonds_to_the_centre": [{"ligand": "OMe", "count": 3, "distances_Å": {"Ta–O": 1.838}, "bond_order": 1.1, "relaxed_force_constant_N_per_m": 508, "ligand's_intrinsic_charge_e": -0.3}], "angles_degrees": {"O–Ta–O": [120]}, "centre's_charge_e": {"intrinsic": 0.9, "Bader": 1.87}, "dipole_moment_D": 0.01, "highest_filled_level_eV": -4.08, "orbital_gap_eV": 3.94, "zero_point_energy_kJ_per_mol": 327.3, "entropy_at_298_K_J_per_mol_K": 472, "strongest_harmonic_infrared_bands_[cm⁻¹,km/mol]": [[536, 79], [1235, 1393], [1490, 36], [3032, 266], [3110, 123]], "atoms_Å": "Ta 0.000 0.000 0.000; C -2.901 -1.182 0.782; O -1.654 -0.672 0.437; H -3.687 -0.592 0.305; H -3.037 -1.145 1.865; H -2.985 -2.220 0.450; C 1.246 -0.585 -2.921; O 0.716 -0.330 -1.661; H 0.479 -1.005 -3.576; H 2.070 -1.296 -2.839; H 1.619 0.342 -3.363; C 1.648 1.762 2.146; O 0.938 1.000 1.225; H 2.090 2.630 1.650; H 2.445 1.161 2.588; H 0.983 2.110 2.940"}}, {"species": "MeOH", "name": "methanol", "formula": "CH4O", "smiles": "CO", "spin": "singlet"}], "run_times": ["search over shapes, conformers and spins, with the learned potential OrbMol-v2, 3 runs (6 to 22 atoms): 13 to 344 s each on 4 vCPUs (AMD EPYC).", "PBE0-D3(BJ) relaxations and vibrations, in the DFT code, 2 runs (16 to 22 atoms): 311 to 384 s each on 8 vCPUs (AMD EPYC).", "single points in four functionals, with PBE0's charges and bond orders, in the DFT code, 3 runs (16 to 22 atoms): 117 to 311 s each on 8 vCPUs (AMD EPYC).", "PBE0-D3(BJ) relaxations and vibrations, in the DFT code (6 atoms): 16 s on 4 vCPUs (AMD EPYC).", "single points in four functionals, with PBE0's charges and bond orders, in the DFT code (6 atoms): 20 s on 4 vCPUs (AMD EPYC).", "PBE0 single points without and with spin–orbit coupling, in the DFT code, 3 runs (16 to 22 atoms): 12 to 24 s each on 8 vCPUs (AMD EPYC).", "CCSD(T) in a triple-zeta basis, and MP2 in a quadruple-zeta one, in the DFT code, 2 runs (22 atoms): 27 s each on one H200.", "CCSD(T) in a triple-zeta basis, and MP2 in a quadruple-zeta one, in the DFT code (16 atoms): 314 s on 16 vCPUs (AMD EPYC).", "PBE0 single points without and with spin–orbit coupling, in the DFT code (6 atoms): 7 s on 4 vCPUs (AMD EPYC).", "CCSD(T) in a triple-zeta basis, and MP2 in a quadruple-zeta one, in the DFT code (6 atoms): 5 s on 4 vCPUs (AMD EPYC).", "search for the saddle point, with the learned potential OrbMol-v2 (22 atoms): 674 s on 4 vCPUs (AMD EPYC).", "PBE0-D3(BJ) saddle search and vibrations, in the DFT code (22 atoms): 235 s on 8 vCPUs (AMD EPYC)."]}